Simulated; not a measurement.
{"formula": "Pb2CdO2Cl2", "space_group": "C2/m", "property": "surface energy and band edges", "of": {"face": "(2 0 -3)", "terminations": ["Pb, with O at 0.69 Å, Cl at 0.83 Å and O at 2.29 Å beneath it as cut", "Cl, with Pb at 1.69 Å, Cd at 1.92 Å and O at 2.38 Å beneath it as cut"]}, "method": {"name": "r²SCAN+rVV10 on a slab, with HSE06 for the band edges that are marked so", "program": "dft", "known_error": "In our tests on ten faces, ionisation energies were on average 0.4 eV off in HSE06 and 0.8 in r²SCAN, and up to 1.1 and 1.7 too low (MgO), and seven faces' affinities 0.3 and 0.4 eV off on average, and up to 0.9 and 1.2; the surface energy is untested."}, "notes": ["Layers, chains or molecules can stay where the learned potential left them, with forces under the limit, so the outer atoms' moves are unsure.", "The cut isn't flat, but goes round some atoms.", "The cut breaks 1.7 Cd–O (2.15 Å) bonds per nm², besides 1.7 Pb–Cl (3.32 Å) contacts, for the two new faces together.", "The slab's two sides differ, so its energy and stress are their means, and any pair of numbers is in the order of the terminations.", "The slab is bare and stoichiometric. A learned potential (PET-OMat) chose its cut and starting positions, from which r²SCAN+rVV10 relaxed it, with its middle held. A reconstruction may have been missed.", "The remaining notes are on the crystal's structure and ground state.", "The gap in r²SCAN+rVV10 is typically 20 to 30% too narrow, by our tests.", "With spin–orbit coupling a gap in r²SCAN+rVV10 is usually too narrow, so it needn't be nearer the real one than the gap without."], "structure": {"cell": {"a": 12.288, "b": 3.807, "c": 7.677, "beta": 123.52}, "sites": [["Pb", "4i", 0.183, 0, 0.7587], ["Cd", "2a", 0, 0, 0], ["O", "4i", 0.1947, 0, 0.0688], ["Cl", "4i", 0.432, 0, 0.7014]], "relaxed_in": "r²SCAN+rVV10", "starting_structure": "a calculated one from the Materials Project", "slab": {"atoms": 49, "thickness_A": 17.7, "surface_cell": {"a": 3.81, "b": 15.68, "gamma": 97.0}}}, "values": {"mean_surface_energy_J_per_m2": 0.39, "ionisation_energy_eV": [5.79, 6.24], "electron_affinity_eV": [3.06, 3.52], "ionisation_energy_hse06_eV": [6.18, 6.64], "electron_affinity_hse06_eV": [2.83, 3.29], "mean_tensile_surface_stress_averaged_over_directions_N_per_m": 0.2, "outer_atoms_move_out_from_slab_middle_A": [{"Pb": 0.02}, {"Cl": -0.37}]}, "ground_state": {"method": "r²SCAN+rVV10", "program": "dft", "energy_above_hull_meV_per_atom": 0, "magnetic_order": "none"}, "notes_on_the_results": {"notes": ["The values leave out spin–orbit coupling, which takes the crystal's gap from 2.73 to 2.58 eV, and can move both band edges.", "Another cut of this face gives 0.44 J/m²."]}, "run_times": {"this_property": ["The learned potential PET-OMat, first guess at the structure, which DFT may not use (7 atoms): 9 s on 4 vCPUs (Intel Xeon).", "The learned potential PET-OMat, screening and relaxations of candidate slabs, 3 runs (at most 128 atoms): from 46 s (1 face) to 4.8 min (14 faces) on 16 vCPUs (AMD EPYC), summing to 7.9 min.", "r²SCAN+rVV10 relaxation in a fixed cell, 8 runs (cell with vacuum): from 7 s (14 atoms, 15 k-points, 4 steps) to 91 s (35 atoms, 10 k-points, 7 steps) on 16 vCPUs, summing to 5.5 min.", "r²SCAN+rVV10 single point, 8 runs: from 6 s (14 atoms, 8 k-points, cell with vacuum) to 25 s (35 atoms, 4 k-points, cell with vacuum) on 4 vCPUs (AMD EPYC), summing to 96 s.", "r²SCAN+rVV10 single point, 8 runs (cell with vacuum): from 15 s (21 atoms, 36 k-points) to 45 s (49 atoms, 12 k-points) on 16 vCPUs, summing to 3.5 min.", "r²SCAN+rVV10 single point with band energies, 4 runs (cell with vacuum): from 18 s (21 atoms, 36 k-points, bands at 32 k-points) to 3.7 min (49 atoms, 12 k-points, bands at 24 k-points) on 16 vCPUs, summing to 5.5 min.", "r²SCAN+rVV10 single point with band energies, 2 runs (7 atoms, bands at 1 k-point): 7 s (72 k-points) and 7 s (54 k-points) on 4 vCPUs (AMD EPYC).", "HSE06 single point with band energies (7 atoms, 72 k-points, bands at 2 k-points): 14 s on 16 vCPUs (AMD EPYC).", "HSE06 single point, 4 runs (cell with vacuum): from 30 s (28 atoms, 4 k-points) to 67 s (35 atoms, 4 k-points) on 16 vCPUs, summing to 3.4 min.", "Together these used 7.1 vCPU-hours.", "These runs were for 4 cuts of its faces together."]}}